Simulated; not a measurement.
{"formula": "Cs3NaMn2I9", "space_group": "P-3m1", "property": "electric field gradients and quadrupole couplings", "method": {"name": "r²SCAN+U+rVV10 (U = 1.7 eV on Mn)", "program": "dft", "known_error": "In our tests on 74 crystals, none a known magnet or with a U, 83 quadrupole couplings lay typically 10% from the measured ones, but small ones can be far off, and in four salts with nearly degenerate d orbitals Fe's Mössbauer splittings were mostly 1.6 to 3 times too large."}, "notes": ["The gradients are for atoms at rest. Vzz is the tensor's principal value of largest size. A coupling is the size of eQVzz/h, for the isotope's tabulated quadrupole moment Q (Stone, IAEA, INDC(NDS)-0833, 2021). A site's number counts its element's sites in the structure's order.", "Spin–orbit coupling is left out, which can move the gradients at and beside I. In our tests it moved some heavy elements' by next to nothing, and Bi's in Bi₂Se₃ by over half.", "The gradients are those of the magnetic state, whose order, uneven filling of the orbitals or slight distortion can give a site a gradient or an asymmetry that the structure's symmetry forbids. Where it makes a site's atoms differ, the largest is given. An NQR line leaves out the hyperfine field of that order, which would split it.", "The remaining notes are on the crystal's structure and ground state.", "r²SCAN+U+rVV10 can choose the wrong magnetic order, or give one to a crystal that really has none."], "caution": "Some of these results are doubtful; see the notes after them.", "structure": {"cell": {"a": 8.239, "c": 10.187}, "sites": [["Cs", "1a", 0, 0, 0], ["Cs", "2d", "1/3", "2/3", 0.3387], ["Na", "1b", 0, 0, 0.5], ["Mn", "2d", "1/3", "2/3", 0.8309], ["I", "3e", 0.5, 0, 0], ["I", "6i", 0.171, 0.829, 0.6791]], "relaxed_in": "r²SCAN+U+rVV10 (U = 1.7 eV on Mn)", "starting_structure": "a calculated one from the Alexandria database"}, "values": {"sites": {"Cs1": {"Vzz_1e21_V_per_m2": -1.04, "asymmetry": 0.0, "isotope": "133Cs", "quadrupole_coupling_size_MHz": 0.086, "highest_NQR_line_MHz": 0.018}, "Cs2": {"Vzz_1e21_V_per_m2": 0.81, "asymmetry": 0.0, "isotope": "133Cs", "quadrupole_coupling_size_MHz": 0.067, "highest_NQR_line_MHz": 0.014}, "Na": {"Vzz_1e21_V_per_m2": -0.08, "asymmetry": 0.0, "isotope": "23Na", "quadrupole_coupling_size_MHz": 0.2, "highest_NQR_line_MHz": 0.1}, "Mn": {"Vzz_1e21_V_per_m2": 0.51, "asymmetry": 0.0, "isotope": "55Mn", "quadrupole_coupling_size_MHz": 4.03, "highest_NQR_line_MHz": 1.21}, "I1": {"Vzz_1e21_V_per_m2": 51.9, "asymmetry": 0.0, "Vzz_axis": "towards a neighbouring Mn", "isotope": "127I", "quadrupole_coupling_size_MHz": 863, "highest_NQR_line_MHz": 259}, "I2": {"Vzz_1e21_V_per_m2": 33.0, "asymmetry": 0.01, "Vzz_axis": "along its bonds to Mn and Na", "isotope": "127I", "quadrupole_coupling_size_MHz": 549, "highest_NQR_line_MHz": 165}}}, "ground_state": {"method": "r²SCAN+U+rVV10", "program": "dft", "energy_above_hull_meV_per_atom": 55, "magnetic_order": "ferromagnetic"}, "notes_on_the_results": {"notes": ["By Löwdin's projections, I1's p orbital along the axis of Vzz holds 1.66 electrons, and the two across it 1.88 each on average; I2's p orbital along the axis of Vzz holds 1.72 electrons, and the two across it 1.87 each on average. These counts move charge from anions to cations, so they compare only between sites with like neighbours, and to about 0.03 electron. In our tests such counts followed large changes of a gradient, but not always those of about 10%.", "At Cs1, Cs2, Na and Mn, a coarser mesh of k-points may change the gradient by up to a quarter, or by 0.04 × 10²¹ V/m² where it is small.", "The remaining notes are on the crystal's structure and ground state.", "The electrons with a U may settle in several states, and this is the lowest that a search found in this cell.", "The ground state's Fermi level lies about 0.2 eV below a gap of about 2.0 eV, with 1 hole between them for every 15 atoms.", "The crystal comes out as a metal with its U, which suits insulators: a U favours moments, and an order of charges or orbitals that would open a gap can be missed."]}, "run_times": {"this_property": ["r²SCAN+U+rVV10 single point with electric field gradients, 2 runs (15 atoms, spin-polarised): 45 s (144 k-points) and 91 s (448 k-points) on 16 vCPUs (AMD EPYC).", "r²SCAN+U+rVV10 single point (15 atoms, 144 k-points, spin-polarised): 41 s on 16 vCPUs (AMD EPYC).", "Together these used 47 vCPU-minutes."]}}